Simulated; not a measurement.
{"formula": "NbVRhPt", "space_group": "Pmmm", "property": "altermagnetism and spin splitting", "method": {"name": "r²SCAN", "program": "dft", "known_error": "Its classing of a given order agreed with a second analysis for all 137 antiferromagnets in our tests, so it is as sure as the calculated order and structure."}, "notes": ["The values leave out spin–orbit coupling.", "The remaining notes are on the crystal's structure and ground state.", "r²SCAN can give a metal moments that are too large, or that the real one lacks, and can choose the wrong order."], "values": {"is_altermagnet": false, "largest_spin_moment_within_a_sphere_μB": 1.31}, "structure": {"cell": {"a": 3.875, "b": 3.893, "c": 3.962}, "sites": [["Nb", "1a", 0, 0, 0], ["V", "1d", 0.5, 0, 0.5], ["Rh", "1f", 0.5, 0.5, 0], ["Pt", "1g", 0, 0.5, 0.5]], "relaxed_in": "r²SCAN", "starting_structure": "a calculated one from the Alexandria database"}, "ground_state": {"method": "r²SCAN", "program": "dft", "energy_above_hull_meV_per_atom": 21, "magnetic_order": "antiferromagnetic"}, "notes_on_the_results": {"notes": ["In the calculated order, spins are parallel out to 3.88 Å, and opposed in half of the V–V pairs at 3.89 Å and in all at 3.96 Å. The real crystal's pattern can be another.", "It isn't an altermagnet, since a translation takes one spin's atoms to the other's, which makes the two spins' bands the same at every k-point. None of the orders that were searched is one."]}}